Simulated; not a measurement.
{"step": "Co(acac)* → Co* + acac*", "abbreviations": {"acac": "acetylacetonate, C5H7O2"}, "face": "CoSi(100)", "about": "Part of a network of reactions for the thermal atomic layer deposition of CoSi on itself. The slab was cut from the crystal at rev-vdW-DF2's lattice (a = 4.419 Å), and is 7.5 Å thick, with its lowest 50% of atoms held and Co and Si outermost. In rev-vdW-DF2 it had the lowest surface energy, by only 1 to 3%, of 29 endings of 6 low-index faces that aren't polar, each in its smallest cell, at chemical potentials midway between those of the film's equilibria with its two neighbouring solids. In rev-vdW-DF2's tests of this slab with Cl, CO and an adatom, a finer k-mesh than the energies' moved an energy of adsorption by up to 0.008 eV (0.5%), a wider cell (where the site was the same) by 0.005 eV (0.3%), and more held layers by 0.01 eV (0.7%), where the percentages are of those energies' mean size. The clean slab has no moment in rev-vdW-DF2, but r²SCAN+rVV10 has a magnetic state that is 20 meV an atom lower, which isn't used.", "method": "Plane-wave PAW DFT in our DFT code. rev-vdW-DF2 made the structures and vibrations, from starts that learned potentials proposed, and r²SCAN+rVV10, optB88-vdW and RPBE are single points on those structures. optB88-vdW is close kin to rev-vdW-DF2, so their agreement shows little, and RPBE has no dispersion, so it binds large fragments too weakly. A star marks what is adsorbed. Each fragment is alone in its cell on a clean face, where a film that grows is crowded and rough. Energies are electronic, with no zero-point energy unless they say so. The slab is Co48Si48, with its lowest 48 atoms held, in a cell of 1.17 nm² by 27.5 Å, with a dipole correction. Its k-mesh is 2×2 shifted for structures and 3×3 for energies, which are extrapolated from a Gaussian smearing of 0.2 eV. Each energy had a search for lower electronic states. rev-vdW-DF2's also tested for a magnet, and the other methods have spin only where it found one. Wavenumbers are with the slab held still, so by the reduced mass the stretch of a bond to one of its atoms is too low, by up to about half where that atom is much the lighter. Reactants and products are each at their lowest found, and apart, from runs that aren't among those timed here. Atoms count as bonded within 1.22 times the sum of their covalent radii plus 0.1 Å, and hollows of different stacking aren't told apart.", "search": "The learned potential PET-MAD began 64 scans, and refined the lowest, which it also tried at 24 other places. Another learned potential climbed from 32 copies of the lowest tops. DFT tried 2 of the lowest paths, and a lower one may exist. Moves between sites and conformers are taken to be faster than the step. One calculator jumped between all these structures, which is the likely cause of any warning on its trajectory's energy.", "known_errors": ["Against 15 barriers of small molecules on Ru, Rh, Ir and NiAl, derived from measurements (three are those of functionals that match molecular beams, one of them RPBE), the mean absolute error was 0.41 eV (46% of the mean size) in rev-vdW-DF2, 0.50 (55%) in r²SCAN+rVV10, 0.35 (39%) in optB88-vdW and 0.16 (18%) in RPBE. On average rev-vdW-DF2 put the 7 from the gas 0.56 eV (77%) too low, the 5 splittings on the surface 0.29 eV (31%) too low and the 3 recombinations 0.28 eV (22%) too high. In rev-vdW-DF2, 29 differences between them of over 0.2 eV (0.87 on average) were 58% off, and 86% had the right sign. So rev-vdW-DF2 missed our pass mark (0.2 eV and 25%, with differences under 50% off and 85% right in sign). RPBE met it. Trends between faces are barely tested. No measured case had a halogen, a precursor or a large ligand, or was on Mo or a silicide.", "In all 26 whole reactions that were checked against tabulated enthalpies (of metal halides, carbonyls and RuO₄), all four methods put the way from the gaseous precursor to the film too far uphill, by a mean 1.6 to 1.9 eV a molecule (47% to 57% of the mean size). Their spread doesn't show this error, and how it's shared among the steps is unknown.", "A random 162 steps were searched again on PET-MAD alone, about three times as hard and from another seed. In rev-vdW-DF2 its top was over 0.1 eV lower (about 14% of a typical barrier) in 24, and that much higher in 11. Only 10 of the lower ones were converged saddles that lead to the products, and those were at most 0.5 eV lower.", "As a test of the program alone, VASP made r²SCAN+rVV10 single points on the same structures for 1099 steps of smaller fragments without spin. Its barriers differed from our DFT code's by a mean 0.004 eV (0.6% of their mean size), and by at most 0.03."], "outcome": "The top is a saddle that was converged on DFT's forces, with a negative curvature along its mode. DFT relaxations from its two sides gave the structures before and after it. Those could stop at 0.05 eV/Å, so either may be a shelf and no true minimum.", "top_above_the_reactants_eV": {"r²SCAN+rVV10": 1.75, "optB88-vdW": 1.43, "RPBE": 0.98}, "reaction_energy_eV": {"rev-vdW-DF2": 0.49, "r²SCAN+rVV10": 0.59, "optB88-vdW": 0.5, "RPBE": 0.46, "range": "0.13 eV, 25% of their mean size (0.10 eV without RPBE)", "signs": "agree"}, "rates": {"about": "By transition-state theory, at kT/h over the highest in free energy of the top and the two sides, with no tunnelling, diffusion or count of equivalent paths. Where two fragments meet, a constant is per site, and is to be multiplied by both coverages. The adsorbate's atoms vibrate harmonically on a rigid slab, with imaginary modes and those under 50 cm⁻¹ raised to that, which understates the entropy of what is loosely bound.", "°C": [200, 300, 400], "forward": {"rev-vdW-DF2_zero_point_change_to_the_top_eV": 0.0, "rev-vdW-DF2_prefactor_over_the_top_at_300_°C_per_s": "2.3e+14", "log10_rate_constant_per_s": {"rev-vdW-DF2": [-2.0, 0.9, 3.0], "r²SCAN+rVV10": [-4.3, -1.0, 1.4], "optB88-vdW": [-0.9, 1.8, 3.8], "RPBE": [3.8, 5.7, 7.1], "range": [8.1, 6.7, 5.7], "range_without_RPBE": [3.4, 2.8, 2.4]}}, "backward": {"rev-vdW-DF2_zero_point_change_to_the_top_eV": 0.0, "rev-vdW-DF2_prefactor_over_the_top_at_300_°C_per_s": "1.7e+14", "log10_rate_constant_per_s": {"rev-vdW-DF2": [3.0, 5.0, 6.5], "r²SCAN+rVV10": [1.8, 4.1, 5.6], "optB88-vdW": [4.2, 6.1, 7.3], "RPBE": [8.6, 9.6, 10.4], "range": [6.8, 5.5, 4.8], "range_without_RPBE": [2.4, 2.0, 1.7]}}}, "in_rev-vdW-DF2": {"apart": {"Co(acac)*": "Co to 3 Co and 2 Si; C to 1 Co (×2); O to 1 Si", "Co*": "Co to 3 Co and 2 Si", "acac*": "O to 1 Si (×2); C to 1 Co (×2)"}, "along_the_path": {"before": {"eV_against_the_top_on_the_structures_mesh": 0.0, "parting_Co1–O15_Å": 2.11, "bonded": "Co to 2 Co and 3 Si; O to 1 Co (×2)"}, "top": {"eV_against_the_top_on_the_structures_mesh": 0.0, "parting_Co1–O15_Å": 2.38, "bonded": "Co to 2 Co and 3 Si; O to 1 Co (×2)"}, "after": {"eV_against_the_top_on_the_structures_mesh": -0.08, "parting_Co1–O15_Å": 3.38, "bonded": "Co to 2 Co and 2 Si; O to 1 Co (×2)"}}, "at_the_top": {"bonds_to_the_slab_Å": {"Co1–Co(s)": [2.23, 2.49], "Co1–Si(s)": [2.34, 2.43, 2.65], "O7–Co(s)": [1.91], "O15–Co(s)": [2.08]}, "own_bonds_Å": {"C2–C6": 1.51, "C6–O7": 1.27, "C6–C8": 1.42, "C8–C10": 1.4, "C10–C11": 1.5, "C10–O15": 1.3}, "bader_charge_e": -0.54, "bader_charges_e": {"Co1": 0.15, "C2": 0.01, "C6": 0.8, "O7": -1.15, "C8": -0.07, "C10": 0.71, "C11": 0.01, "O15": -1.15}, "work_function_eV": {"clean": 4.79, "with_it": 4.03}, "d_band_centre_of_the_bonded_atoms_when_clean_eV": -1.12, "moment_of_the_cell_μB": 1.82, "largest_move_of_a_slab_atom_Å": 0.19, "wavenumbers_cm-1": "12 48 56 75 83 118 128 130 147 151 172 200 211 222 363 427 520 530 616 633 769 885 923 993 1003 1008 1018 1200 1210 1338 1343 1361 1414 1421 1424 1429 1486 1528 2919 2948 2988 3005 3038 3047 3085", "structure_Å": "Co1 0.00 0.00 1.10; C2 4.41 0.35 4.23; H3 4.20 -0.05 5.23; H4 5.49 0.30 4.03; H5 4.13 1.42 4.21; C6 3.65 -0.37 3.14; O7 3.84 0.13 1.98; C8 2.90 -1.52 3.50; H9 3.11 -1.88 4.51; C10 1.94 -2.27 2.82; C11 1.55 -3.62 3.37; H12 1.79 -3.71 4.43; H13 0.49 -3.81 3.19; H14 2.12 -4.39 2.82; O15 1.32 -1.88 1.74; Co(s) 0.30 -0.62 -1.03; Si(s) -0.73 1.68 -0.51; Si(s) -1.28 -2.06 0.02; Si(s) 1.81 1.06 0.05; Co(s) -2.23 0.05 -0.01; Co(s) 3.95 -0.07 0.09; Co(s) 0.89 -3.03 0.07"}}, "doubts": ["Some of these results are doubtful; see the notes after them."], "notes_on_the_results": {"doubts": ["Co(acac)* has a moment, but r²SCAN+rVV10 would make the whole slab a magnet. So that method ran without spin, and its energy includes rev-vdW-DF2's change with spin, of -0.03 eV.", "Co* has a moment, but r²SCAN+rVV10 would make the whole slab a magnet. So that method ran without spin, and its energy includes rev-vdW-DF2's change with spin, of -0.08 eV.", "On a rigid slab the saddle has no imaginary mode, so its lowest one is left out of the rates.", "The top has a moment, but r²SCAN+rVV10 would make the whole slab a magnet. So that method ran without spin, and its energy includes rev-vdW-DF2's change with spin, of -0.14 eV."]}, "run_times": ["a search for a fragment's poses with the learned potential PET-MAD (111 atoms): 1,325 s on 16 vCPUs (AMD EPYC).", "a search for a step's saddles with the learned potential PET-MAD (111 atoms): 7,204 s on 16 vCPUs (AMD EPYC).", "rev-vdW-DF2 search for a saddle and its ends in our DFT code, with the learned potential PET-MAD choosing the steps, 2 runs (111 atoms): 539 to 10,133 s each on 16 vCPUs (AMD EPYC).", "rev-vdW-DF2 relaxation of a slab in our DFT code (96 atoms): 26 s on 16 vCPUs (AMD EPYC).", "rev-vdW-DF2 single point on a slab in our DFT code, with a search for lower electronic states, 3 runs (96 to 111 atoms): 41 to 657 s each on 16 vCPUs (AMD EPYC).", "r²SCAN+rVV10 single point on a slab in our DFT code, with a search for lower electronic states, 2 runs (96 to 111 atoms): 133 to 247 s each on 16 vCPUs (AMD EPYC).", "optB88-vdW single point on a slab in our DFT code, with a search for lower electronic states (96 atoms): 72 s on 16 vCPUs (AMD EPYC).", "RPBE single point on a slab in our DFT code, with a search for lower electronic states (96 atoms): 64 s on 16 vCPUs (AMD EPYC).", "searches for saddles and their ends with a learned potential, and not DFT (111 atoms): 39 s on one shared H100.", "rev-vdW-DF2 single point on a slab in our DFT code, with a search for lower electronic states (111 atoms): 408 s on 32 vCPUs (AMD EPYC).", "optB88-vdW single point on a slab in our DFT code, with a search for lower electronic states (111 atoms): 1,146 s on 32 vCPUs (Intel Xeon).", "RPBE single point on a slab in our DFT code, with a search for lower electronic states (111 atoms): 444 s on 32 vCPUs (AMD EPYC).", "rev-vdW-DF2 force constants of an adsorbate by finite differences in our DFT code, 3 runs (111 atoms): 889 to 1,536 s each on 16 vCPUs (AMD EPYC)."]}